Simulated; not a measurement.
{"formula": "NaGd2CuS4", "space_group": "Cmcm", "property": "electric field gradients and quadrupole couplings", "method": {"name": "r²SCAN", "program": "dft", "known_error": "In our tests on 74 crystals, none a known magnet or with a U, 83 quadrupole couplings lay typically 10% from the measured ones, but small ones can be far off, and in four salts with nearly degenerate d orbitals Fe's Mössbauer splittings were mostly 1.6 to 3 times too large."}, "notes": ["The gradients are for atoms at rest. Vzz is the tensor's principal value of largest size. A coupling is the size of eQVzz/h, for the isotope's tabulated quadrupole moment Q (Stone, IAEA, INDC(NDS)-0833, 2021). A site's number counts its element's sites in the structure's order.", "Spin–orbit coupling is left out, which can move the gradients at and beside Gd. In our tests it moved some heavy elements' by next to nothing, and Bi's in Bi₂Se₃ by over half.", "The gradient at Gd is less sure than the known error says: in our tests on three metals, Gd's was 0.4 to 1.6 times the measured one.", "The gradients are those of the magnetic state, whose order, uneven filling of the orbitals or slight distortion can give a site a gradient or an asymmetry that the structure's symmetry forbids. Where it makes a site's atoms differ, the largest is given. An NQR line leaves out the hyperfine field of that order, which would split it.", "The remaining notes are on the crystal's structure and ground state.", "The gap in r²SCAN is typically 20 to 30% too narrow, by our tests.", "r²SCAN can choose the wrong magnetic order, or give one to a crystal that really has none."], "structure": {"cell": {"a": 3.936, "b": 13.148, "c": 13.721}, "sites": [["Na", "4c", 0, 0.1105, 0.25], ["Gd", "8f", 0, 0.3653, 0.0649], ["Cu", "4c", 0, 0.8411, 0.25], ["S", "4a", 0, 0, 0], ["S", "4c", 0, 0.4412, 0.25], ["S", "8f", 0, 0.2686, 0.6171]], "relaxed_in": "r²SCAN", "starting_structure": "a calculated one, made by putting other elements into a structure from the Materials Project or the Crystallography Open Database and relaxing it with the learned potential PET-OMat"}, "values": {"sites": {"Na": {"Vzz_1e21_V_per_m2": 0.33, "asymmetry": 0.56, "isotope": "23Na", "quadrupole_coupling_size_MHz": 0.834, "highest_NQR_line_MHz": 0.438}, "Gd": {"Vzz_1e21_V_per_m2": -1.82, "asymmetry": 0.27, "isotope": "155Gd", "quadrupole_coupling_size_MHz": 55.8, "highest_NQR_line_MHz": 28.2}, "Cu": {"Vzz_1e21_V_per_m2": 2.12, "asymmetry": 0.7, "Vzz_axis": "along c", "isotope": "63Cu", "quadrupole_coupling_size_MHz": 11.3, "highest_NQR_line_MHz": 6.09}, "S1": {"Vzz_1e21_V_per_m2": -2.02, "asymmetry": 0.53, "isotope": "33S", "quadrupole_coupling_size_MHz": 3.39, "highest_NQR_line_MHz": 1.77}, "S2": {"Vzz_1e21_V_per_m2": 5.17, "asymmetry": 0.76, "isotope": "33S", "quadrupole_coupling_size_MHz": 8.68, "highest_NQR_line_MHz": 4.74}, "S3": {"Vzz_1e21_V_per_m2": 3.99, "asymmetry": 0.25, "isotope": "33S", "quadrupole_coupling_size_MHz": 6.69, "highest_NQR_line_MHz": 3.38}}}, "ground_state": {"method": "r²SCAN", "program": "dft", "energy_above_hull_meV_per_atom": 9, "magnetic_order": "antiferromagnetic"}, "notes_on_the_results": {"notes": ["By Löwdin's projections, Cu's d orbitals hold 9.76 electrons, and dxy + dx²−y² − (dxz + dyz)/2 − dz² is +0.04, with z along the axis of Vzz. These counts move charge from anions to cations, so they compare only between sites with like neighbours, and to about 0.03 electron. A positive imbalance makes Vzz more positive, but uneven p orbitals, which aren't counted, often outweigh it."]}, "run_times": {"this_property": ["r²SCAN single point with electric field gradients (16 atoms, 180 k-points, spin-polarised): 1.9 min on 16 vCPUs (Intel Xeon).", "r²SCAN single point (16 atoms, 180 k-points, spin-polarised): 2.5 min on 16 vCPUs (Intel Xeon).", "Together these used 71 vCPU-minutes."]}}